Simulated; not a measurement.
{"formula": "ZnInGaTeSe3", "space_group": "P1", "property": "Seebeck coefficient against doping and temperature", "of": {"carriers": "electrons"}, "method": {"name": "Boltzmann equation at a constant relaxation time, on HSE06's bands with spin–orbit coupling, as our own script fitted them to its levels and r²SCAN's", "program": "The DFT code and BoltzTraP2 26.3.1", "known_error": "In our only tests with gaps over 1 eV in r²SCAN, on three oxides and TiCoSb, whose gaps reach 2.2 eV, it fell short of all 14 measured coefficients, typically by a third."}, "notes": ["BoltzTraP2 interpolated the bands from 364 k-points that symmetry leaves distinct, and misses further points near the edges by about 1 meV.", "Each mass is that of one parabolic band with as many electrons and the same conductivity or Seebeck coefficient.", "The values without an axis are for grains of all orientations side by side. In so low a symmetry the axes are the conductivity's principal ones, which are found anew at each doping and temperature.", "While one sign of carrier conducts, the coefficient depends on how the relaxation time changes with energy, and not on its length. The second set of values has scattering in proportion to the density of states, which in doped crystals missed measurements by more, nearly always falling short, and sometimes had the wrong sign.", "Doping only moves the Fermi level in the static crystal's bands, which is crude at 10²¹ per cm³. Phonon drag and polarons are left out, and whether the crystal can be so doped or so heated isn't calculated.", "The remaining notes are on the crystal's structure and ground state.", "The gap in r²SCAN+rVV10 is typically 20 to 30% too narrow, by our tests.", "With spin–orbit coupling a gap in r²SCAN+rVV10 is usually too narrow, so it needn't be nearer the real one than the gap without."], "caution": "Some of these results are doubtful; see the notes after them.", "values": {"net_doping_per_cm3": [1e+18, 1e+19, 1e+20, 1e+21], "seebeck_coefficient_microvolt_per_K": {"300 K": [-268, -102, -43, null], "600 K": [-362, -180, -81, null], "900 K": [-432, -245, -119, null]}, "seebeck_coefficient_with_scattering_by_density_of_states_microvolt_per_K": {"300 K": [-219, -65, -2, null], "600 K": [-301, -119, -7, null], "900 K": [-352, -162, -24, null]}, "seebeck_coefficient_by_axis_microvolt_per_K": {"best conducting": {"300 K": [-268, -102, -46, null], "600 K": [-363, -181, -86, null], "900 K": [-436, -249, -126, null]}, "second": {"300 K": [-268, -102, -38, null], "600 K": [-361, -178, -74, null], "900 K": [-428, -240, -113, null]}, "third": {"300 K": [-268, -102, -45, null], "600 K": [-362, -180, -83, null], "900 K": [-432, -246, -118, null]}}, "conductivity_over_relaxation_time_1e18_per_ohm_m_s": {"300 K": [0.16, 1.5, 11, null], "600 K": [0.15, 1.4, 11, null], "900 K": [0.13, 1.3, 10, null]}, "conductivity_over_relaxation_time_by_axis_1e18_per_ohm_m_s": {"best conducting": {"300 K": [0.18, 1.7, 13, null], "600 K": [0.17, 1.6, 13, null], "900 K": [0.16, 1.5, 12, null]}, "second": {"300 K": [0.18, 1.7, 12, null], "600 K": [0.17, 1.6, 11, null], "900 K": [0.15, 1.4, 11, null]}, "third": {"300 K": [0.12, 1.1, 8.3, null], "600 K": [0.11, 1.0, 8.0, null], "900 K": [0.098, 0.94, 7.6, null]}}, "fermi_level_above_the_conduction_band_bottom_eV": {"300 K": [-0.01, 0.09, 0.34, null], "600 K": [-0.08, 0.06, 0.32, null], "900 K": [-0.19, 0.01, 0.29, null]}, "conductivity_mass_in_electron_masses": {"300 K": [0.17, 0.18, 0.25, null], "600 K": [0.19, 0.2, 0.26, null], "900 K": [0.21, 0.22, 0.27, null]}, "seebeck_mass_in_electron_masses": {"300 K": [0.17, 0.17, 0.31, null], "600 K": [0.18, 0.19, 0.31, null], "900 K": [0.21, 0.22, 0.32, null]}, "highest_power_factor_over_relaxation_time_1e10_W_per_m_K2_s": {"300 K": 2.1, "600 K": 8.2, "900 K": 18}, "doping_at_that_power_factor_per_cm3": {"300 K": 1e+20, "600 K": 3e+20, "900 K": 3e+20}, "seebeck_coefficient_at_that_power_factor_microvolt_per_K": {"300 K": -38, "600 K": -58, "900 K": -84}, "with_a_coefficient_of_at_least_100_microvolt_per_K": {"highest_power_factor_over_relaxation_time_1e10_W_per_m_K2_s": {"300 K": 1.7, "600 K": 5.8, "900 K": 17}, "doping_at_that_power_factor_per_cm3": {"300 K": 6e+18, "600 K": 5e+19, "900 K": 2e+20}, "seebeck_coefficient_at_that_power_factor_microvolt_per_K": {"300 K": -135, "600 K": -100, "900 K": -100}}, "gap_of_these_bands_eV": 1.86}, "structure": {"cell": {"a": 5.818, "b": 5.825, "c": 6.868, "alpha": 113.88, "beta": 113.8, "gamma": 91.31}, "sites": [["Zn", "1a", 0, 0, 0], ["In", "1a", 0.4862, 0.5177, 0.0031], ["Ga", "1a", 0.2585, 0.7765, 0.5142], ["Te", "1a", 0.8811, 0.3746, 0.2923], ["Se", "1a", 0.0983, 0.1192, 0.7326], ["Se", "1a", 0.3786, 0.9176, 0.2747], ["Se", "1a", 0.6223, 0.636, 0.7316]], "relaxed_in": "r²SCAN+rVV10", "starting_structure": "a calculated one from the Open Quantum Materials Database"}, "ground_state": {"method": "r²SCAN+rVV10", "program": "dft", "energy_above_hull_meV_per_atom": 19, "magnetic_order": "none"}, "notes_on_the_results": {"notes": ["The bands are r²SCAN's, corrected by a fit to HSE06's own levels at 44 k-points. Near the edges the fit misses a point that is left out of it by about 2 meV, on average.", "The bands have a gap of 1.86 eV, against a gap of 1.47 eV in r²SCAN with spin–orbit coupling.", "Within 0.3 eV of their bottom, the conduction bands have minima at Γ (one valley) and at the zone-boundary point k = (0.5, 0.5, −0.5) (one valley, 0.27 eV higher). Here k is in the reciprocal axes of the conventional cell. Valleys with a barrier of under 15 meV between them count as one.", "A null Seebeck coefficient at one doping is where the Fermi level would lie over 0.5 eV beyond the gap, which wasn't calculated.", "The highest power factor is sought among the dopings of 10¹⁷ to 10²¹ per cm³ that give the coefficient the carriers' own sign, and leave the Fermi level within 0.5 eV of the gap. At 600 and 900 K it is still rising at one of those limits. At 300, 600 and 900 K its coefficient is under 100 μV/K in size, so the carriers' own conduction of heat would leave a poor thermoelectric."]}, "run_times": {"this_property": ["r²SCAN single point, 2 runs (7 atoms): 16 s (4×4×4 k-mesh) and 31 s (240 k-points) on 4 vCPUs.", "r²SCAN single point with band energies (7 atoms, 4×4×4 k-mesh, bands at 196 k-points): 13 s on 16 vCPUs (AMD EPYC).", "r²SCAN single point with band energies (7 atoms, 4×4×4 k-mesh, bands at 7 k-points): 9 s on 4 vCPUs (Intel Xeon).", "r²SCAN+SOC single point with band energies, 5 runs (7 atoms, 4×4×4 k-mesh): from 21 s (bands at 107 k-points) to 62 s (bands at 95 k-points) on 16 vCPUs, summing to 2.5 min.", "Gaussian-process model of a hybrid's correction to the bands, 3 runs: 2 s each on 4 vCPUs (Intel Xeon), summing to 6 s.", "HSE06+SOC single point with band energies, 2 runs (7 atoms, 3×3×3 k-mesh, light settings): 1.7 min (bands at 12 k-points) and 2.3 min (bands at 18 k-points) on 16 vCPUs (AMD EPYC).", "BoltzTraP2, band interpolation and Boltzmann transport (7 atoms, 10 bands, 364 irreducible k-points): 9 s on 4 vCPUs (Intel Xeon).", "BoltzTraP2, band interpolation and search for valleys (7 atoms, 10 bands, 364 irreducible k-points): 6 s on 4 vCPUs (Intel Xeon).", "Together these used 1.9 vCPU-hours."]}}